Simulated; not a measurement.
{"formula": "SrAg5", "space_group": "P6/mmm", "property": "plasma frequency and Fermi velocity", "method": {"name": "r²SCAN", "program": "The DFT code and BoltzTraP2 26.3.1", "known_error": "In our tests on 28 metals, its plasma frequencies missed the measured ones by 13% in the median and were mostly too high, most of all in the magnets Fe and FeSn, at 1.7 and 2.6 times the measured."}, "notes": ["BoltzTraP2 interpolated the bands from 2142 irreducible k-points. The sums over the Fermi surface are at 300 K, without spin–orbit coupling. The plasma frequency is Drude's, unscreened. All electrons are taken to have one mean free path λ, which isn't calculated. Correlations that make electrons heavier are left out."], "values": {"plasma_frequency_eV": 6.47, "rms_fermi_velocity_1e5_m_per_s": 9.84, "resistivity_times_mean_free_path_1e-16_ohm_m2": 12.1, "lowest_plasma_frequency_eV": 5.54, "highest_plasma_frequency_eV": 8.03, "resistivity_times_mean_free_path_along_best_axis_1e-16_ohm_m2": 8.45, "resistivity_times_mean_free_path_along_worst_axis_1e-16_ohm_m2": 15.5}, "structure": {"cell": {"a": 5.705, "c": 4.604}, "sites": [["Sr", "1a", 0, 0, 0], ["Ag", "2c", "1/3", "2/3", 0], ["Ag", "3g", 0.5, 0, 0.5]], "relaxed_in": "r²SCAN", "starting_structure": "a measured one from the Crystallography Open Database"}, "ground_state": {"method": "r²SCAN", "program": "dft", "energy_above_hull_meV_per_atom": 0, "magnetic_order": "none"}, "notes_on_the_results": {"notes": ["The plasma frequency is 5.54 eV in the ab plane and 8.03 along c, with a root mean square of 6.47.", "The resistivity times λ is 15.5 × 10⁻¹⁶ Ω m² in the ab plane and 8.45 along c, with a harmonic mean of 12.1."]}, "run_times": {"this_property": ["r²SCAN single point with band energies, 2 runs (6 atoms, 441 k-points): 6 s (bands at 60 k-points) and 9 s (bands at 152 k-points) on 4 vCPUs (AMD EPYC).", "r²SCAN single point with band energies, 8 runs (6 atoms, 441 k-points): from 6 s (bands at 320 k-points) to 35 s (bands at 1,071 k-points) on 16 vCPUs, summing to 2.1 min.", "BoltzTraP2, band interpolation and Boltzmann transport, 5 runs (6 atoms, 5 bands): from 10 s (152 irreducible k-points) to 49 s (2,142 irreducible k-points) on 4 vCPUs (AMD EPYC), summing to 1.7 min.", "Together these used 41 vCPU-minutes."]}}